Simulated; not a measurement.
{"property": "migration barrier, by several methods", "host": "Al2O3", "host_structure": "corundum", "defect": "interstitial S", "charge": 2, "unpaired_electrons": 0, "definition": "The highest point of the lowest path that was found on which the guest can travel without end in at least one direction, counted from the defect's lowest form (a form is a relaxed local minimum), at a fixed charge and spin. As for diffusion in equilibrium, the path needn't pass through that form, though a guest that starts there has to get out of it first. The guest may take a host atom's site while that atom stays beside it (within 3.3 Å for the lowest form, unless the path has a lower one, and about 4.7 Å on the way, or 0.3 Å more in the larger cell). It leaves out the energy to form the defect, and any trapping at others. That path is r²SCAN's, for travel in all three dimensions. A rough first look in r²SCAN tried the charges +2, 0 and −2. This one was taken as the lowest of those over part of the gap. It needn't be the stable one at a given Fermi level.", "in_every_method": "The structures are r²SCAN's, in fixed supercells on the host's r²SCAN lattice, and the other methods' values are at those. A method shares the doubts of those that it builds on. There is no zero-point, thermal or spin–orbit term, and the two functionals have no added dispersion term. The values are for supercells with no spin polarisation, and a state with opposite moments on two parts of the defect can be lower. A charged cell has a uniform background, and no correction, which would nearly cancel in a barrier.", "check_against_measurements": "The only measured barriers of interstitials in oxides were of H, Li and He in TiO₂, SnO₂ and In₂O₃. The methods agreed far better with each other than with those. The search can miss a lower form or path, which no later method would mend, and a measured barrier can include trapping or be along a harder direction.", "methods": [{"method": "r²SCAN", "program": "dft", "how": "Plane-wave PAW DFT, on the host's r²SCAN lattice, with the supercell fixed and all atoms free. Forms were relaxed from many starts and joined by climbing-image elastic bands, in r²SCAN at 420 eV, in 80 sites with one mean-value k-point. The search then went on from its low forms and hops in 270 sites with the Γ point. In all it took 127 relaxations and 122 bands in r²SCAN. r²SCAN's barrier is from single points on the deciding structures, at 520 eV with one mean-value k-point. Those runs were made earlier, and aren't among the times below.", "known_error": "It missed 5 measured barriers in oxides by 0.42 eV on average (at worst 1.16 too low).", "barrier_eV": 2.35}, {"method": "HSE06", "program": "dft", "how": "r²SCAN's value, plus the change from r²SCAN to HSE06 in self-consistent single points, in 80 sites at 520 eV with one mean-value k-point.", "known_error": "It missed 5 measured barriers in oxides by 0.44 eV on average (at worst 1.17 too low).", "barrier_eV": 2.23}, {"method": "RPA+ on r²SCAN's orbitals", "program": "dft", "how": "r²SCAN's value, plus the change from r²SCAN to exact exchange with random-phase correlation and a local short-range correction, evaluated once on r²SCAN's orbitals. That is for the whole cell of 80 sites at 500 eV, without the cores' correlation, at the one k-point (½, ½, 0).", "known_error": "It missed 5 measured barriers in oxides by 0.47 eV on average (at worst 1.16 too low). Another k-point moved its change by up to 0.24 eV in a test with a small gap, and by 0.03 or less in four others.", "barrier_eV": 2.33, "each_run_with_its_scf": ["5.1 minutes on 32 vCPUs, with 14 GiB", "6.4 minutes on 32 vCPUs, with 14 GiB"]}, {"method": "RPA+ on HSE06's orbitals", "program": "dft", "how": "HSE06's value, plus the change from HSE06 to exact exchange with random-phase correlation and a local short-range correction, evaluated once on HSE06's orbitals. That is for the whole cell of 80 sites at 500 eV, without the cores' correlation, at the one k-point (½, ½, 0).", "known_error": "It missed 5 measured barriers in oxides by 0.47 eV on average (at worst 1.16 too low). Other k-points moved its change by up to 0.05 eV in five hops in Si and Ge.", "barrier_eV": 2.32, "each_run_with_its_scf": ["8.4 minutes on 32 vCPUs, with 20 GiB", "7.1 minutes on 32 vCPUs, with 20 GiB"]}, {"method": "CCSD(T) embedded in RPA+", "program": "dft", "how": "The value in RPA+ on HSE06's orbitals, plus the change when coupled cluster with singles, doubles and perturbative triples replaces it for 76 electrons on and around 1 S, 2 Al and 9 O, in the same cell and at the same k-point. It keeps about 8 to 11 virtual natural orbitals for each occupied one, with an MP2 correction for more. The rest of the crystal stays in RPA+.", "known_error": "It missed 5 measured barriers in oxides by 0.46 eV on average (at worst 1.13 too low). A larger region or more virtual orbitals moved it by up to 0.03 eV in five simple closed-shell hops.", "barrier_eV": 2.3, "each_run_with_its_scf_and_rpa": ["49.6 minutes on 32 vCPUs, with 38 GiB", "48.2 minutes on 32 vCPUs, with 38 GiB"]}], "warnings_in_those_runs": {"correlation_precision": "With these settings, the correlated method runs partly below double precision."}, "structures": {"about": "r²SCAN's places in the smaller cell, in Å, of the atoms near the change, at the minimum and then at the saddle, where like atoms are paired by nearness. The saddle needn't lie beside the minimum, so the arrows needn't show a single hop, and an atom's periodic image may be nearer to the guest than the place that is shown. A star marks CCSD(T)'s region.", "unit_cell_ang": [[4.759, 0.0, 0.0], [-2.379, 4.121, 0.0], [0.0, 0.0, 12.995]], "supercell_ang": [[4.759, 8.242, 0.0], [-4.759, 8.242, 0.0], [0.0, -5.495, 8.663]], "atoms": ["S* 0.00 0.00 0.00 → 0.59 0.83 -1.10", "Al* 0.00 0.00 2.24 → 0.04 -0.12 1.38", "Al* 0.00 0.00 -2.24 → -0.39 -0.64 -2.29", "O* 0.97 1.44 -2.22 → 0.49 1.33 -2.63", "O* -0.87 1.51 0.00 → -0.60 1.42 -0.14", "O* 0.77 -1.56 -2.22 → 0.90 -1.73 -2.16", "O* -1.73 0.11 -2.22 → -1.91 0.12 -2.23", "O* -1.73 -0.12 2.22 → -1.64 -0.09 2.11", "O* 0.97 -1.44 2.22 → 0.95 -1.43 2.22", "O* 0.77 1.56 2.22 → 0.65 1.49 2.16", "O* 1.75 0.00 0.00 → 1.63 0.04 0.38", "O* -0.88 -1.52 0.00 → -0.70 -1.29 0.02", "O -0.90 -1.34 -4.29 → -0.79 -1.26 -4.05", "Al 2.45 1.42 -0.88 → 2.57 1.47 -0.62", "O -1.47 -2.77 -2.22 → -1.45 -2.64 -2.15", "Al -2.43 -1.40 -3.02 → -2.59 -1.42 -3.08", "Al 0.01 -2.79 -3.51 → 0.09 -2.90 -3.49", "O -0.71 1.44 -4.28 → -0.87 1.52 -4.50", "O 1.61 -0.11 -4.29 → 1.64 -0.12 -4.32", "O -0.71 -1.45 4.29 → -0.76 -1.43 4.27", "O 1.61 0.11 4.29 → 1.62 0.12 4.32", "O -0.90 1.33 4.29 → -0.94 1.38 4.34", "O 1.64 2.84 0.00 → 1.69 2.92 0.09", "Al 0.00 -2.84 -0.88 → 0.04 -2.79 -0.74", "O 3.13 0.11 -2.22 → 3.01 0.14 -2.10", "Al -2.46 -1.42 0.88 → -2.36 -1.37 0.79", "Al 2.45 -1.42 0.89 → 2.45 -1.45 0.91", "Al 0.00 2.81 -3.02 → -0.15 2.89 -3.15", "Al 2.43 -1.41 -3.02 → 2.44 -1.39 -3.02", "Al 0.00 -2.81 3.02 → -0.01 -2.78 2.96", "Al -2.43 1.40 3.02 → -2.38 1.36 3.00", "Al 2.43 1.40 3.02 → 2.29 1.37 2.91", "Al 0.01 2.83 0.89 → 0.04 2.86 0.93", "Al -2.46 1.41 -0.88 → -2.48 1.37 -0.93", "Al 0.00 0.00 -5.25 → 0.00 0.01 -5.21", "Al 0.00 0.00 5.25 → -0.05 0.00 5.17", "Al 2.41 1.40 -3.52 → 2.35 1.39 -3.52", "Al -2.42 1.39 -3.52 → -2.46 1.39 -3.59", "Al 2.41 -1.40 3.52 → 2.37 -1.39 3.52", "Al -2.42 -1.39 3.52 → -2.40 -1.38 3.43", "Al 0.01 2.79 3.52 → -0.05 2.75 3.50", "O -1.66 -2.66 2.22 → -1.65 -2.61 2.13", "O -1.47 2.77 2.22 → -1.46 2.75 2.16", "O -1.66 2.66 -2.22 → -1.72 2.64 -2.22", "O 3.13 -0.11 2.22 → 3.20 -0.11 2.31", "O 3.12 2.65 -2.17 → 3.00 2.61 -2.12", "O 1.64 -2.84 0.00 → 1.68 -2.89 0.04", "O -3.28 0.00 0.00 → -3.28 0.00 -0.02"]}, "run_times": ["r²SCAN single point, in the DFT code, 2 runs (81 atoms): 7 s each on 16 vCPUs (AMD EPYC).", "HSE06 single point, in the DFT code, 2 runs (81 atoms): 20 to 21 s each on 16 vCPUs (AMD EPYC).", "RPA+ single point on r²SCAN's orbitals, in the DFT code, 2 runs (81 atoms): 305 to 385 s each on 32 vCPUs (AMD EPYC).", "RPA+ single point on HSE06's orbitals, in the DFT code, 2 runs (81 atoms): 426 to 504 s each on 32 vCPUs (AMD EPYC).", "CCSD(T) within RPA+ single point on HSE06's orbitals, in the DFT code, 2 runs (81 atoms): 2,893 to 2,979 s each on 32 vCPUs (AMD EPYC)."]}